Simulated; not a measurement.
{"formula": "Ba3InNb2O9", "space_group": "P-3m1", "property": "relaxed structure and formation energy", "method": {"name": "r²SCAN", "program": "dft", "known_error": "On oxides and halides in our tests, it missed measured formation enthalpies by 0.07 eV per atom and volumes by 1% on average. Its competing phases and elements may have used any of our builds. Put on one zero, their energies agreed within 0.13 meV per atom in nine of ten, but about one magnetic run in fifty ended in another state."}, "notes": ["A learned potential took the relaxation's first steps, and DFT finished it. No distortion of lower symmetry was looked for, except any that an order of spins or orbitals brings, so the crystal may be unstable against one.", "The hull is built from a list of measured and predicted phases of these elements, in the same method. Most of those were relaxed by a learned potential and then loosely by DFT, which in a few left the potential's cell as it was.", "In our tests the cohesive energies of 22 transition metals missed by 0.4 eV per atom on average, and a compound carries its elements' errors in proportion.", "The states at the Fermi level are averaged over about 0.1 eV.", "A label such as Ba1 counts that element's sites, in the structure's order.", "The formation energy is relative to bcc Ba, tetragonal In, bcc Nb and O₂ molecules.", "Our list of phases has no other structure of this formula, so none was compared.", "Without a U, r²SCAN can turn an insulating oxide or halide with moments into a metal.", "r²SCAN can give a metal moments that are too large, or that the real one lacks, and can choose the wrong order."], "caution": "Some of these results are doubtful; see the notes after them.", "values": {"formation_energy_eV_per_atom": -2.953, "energy_above_hull_meV_per_atom": 50, "cohesive_energy_eV_per_atom": 6.08, "band_gap_eV": 0.0, "states_at_fermi_level_per_eV_per_atom": 0.19, "unenhanced_sommerfeld_coefficient_mJ_per_K2_per_mol_of_atoms": 0.45, "density_g_per_cm3": 6.69, "volume_Å3_per_atom": 14.18, "magnetic_order": "antiferromagnetic", "kind_of_order_is_decided_in_this_method": false, "net_moment_μB_per_formula_unit": 0.0, "dimensions_of_bonding": 3, "is_polar": false, "nearest_neighbours_Å": {"Nb–O": 1.99, "In–O": 2.16, "Ba–O": 2.91}, "neighbours": {"Ba1": "12 O (6 at 2.91 and 6 at 2.93 Å) [BaO₁₂ cuboctahedron]", "Ba2": "12 O (9 at 2.93 and 3 at 2.95 Å) [BaO₁₂ cuboctahedron]", "In": "6 O at 2.16 Å [InO₆ octahedron]", "Nb": "6 O (3 at 1.99 and 3 at 2.06 Å) [NbO₆ octahedron]", "O1": "2 Nb at 2.06 Å (180° apart) and 4 Ba (2 at 2.93 and 2 at 2.95 Å)", "O2": "1 Nb at 1.99 Å, 1 In at 2.16 Å (Nb–O–In 179°) and 4 Ba (1 at 2.91 and 3 at 2.93 Å)"}, "shortest_distances_of_other_pairs_Å": {"Ba–Nb": 3.57, "Ba–In": 3.57}, "lowest_mixture_of_other_formulas": [{"formula": "Ba5Nb4O15", "space_group": "P-3m1", "share_of_atoms": 0.533, "formation_energy_eV_per_atom": -3.21, "structure_is_from": "the Materials Project"}, {"formula": "Ba2InNbO6", "space_group": "Fm-3m", "share_of_atoms": 0.444, "formation_energy_eV_per_atom": -2.905, "structure_is_from": "the Materials Project"}, {"formula": "In", "share_of_atoms": 0.022}], "energy_above_that_mixture_meV_per_atom": 50}, "structure": {"cell": {"a": 5.853, "c": 7.169}, "sites": [["Ba", "1a", 0, 0, 0], ["Ba", "2d", "1/3", "2/3", 0.3374], ["In", "1b", 0, 0, 0.5], ["Nb", "2d", "1/3", "2/3", 0.8354], ["O", "3e", 0.5, 0, 0], ["O", "6i", 0.1725, 0.8275, 0.6761]], "relaxed_in": "r²SCAN", "before_relaxation": {"source": "a calculated one from the Alexandria database", "space_group": "P-3m1", "cell": {"a": 5.932, "c": 7.262}, "sites": [["Ba", "1a", 0, 0, 0], ["Ba", "2d", "1/3", "2/3", 0.3369], ["In", "1b", 0, 0, 0.5], ["Nb", "2d", "1/3", "2/3", 0.8351], ["O", "3e", 0.5, 0, 0], ["O", "6i", 0.1721, 0.8279, 0.6759]]}}, "notes_on_the_results": {"notes": ["Through its 12 O, Ba1 shares faces with 6 Ba, 2 In and 6 Nb, and corners with 12 Ba. Through its 12 O, Ba2 shares faces with 6 Ba, 3 In and 5 Nb, and corners with 12 Ba. Through its 6 O, In shares faces with 8 Ba, and corners with 6 Nb. Through its 6 O, Nb shares faces with 8 Ba, and corners with 3 In and 3 Nb (Nb–O–Nb 180°).", "The magnetic order is undecided, since the lowest states are too close to rank with confidence.", "The Nb ions lie on a symmetry axis and, by a rough count from the net moment, may have their d level partly filled, and no run started from a Jahn–Teller distortion that alternates from ion to ion. So r²SCAN could have missed a gap that needs such a distortion, or an order of the orbitals or charges.", "Its Fermi level lies about 0.3 eV above a gap of about 3.2 eV, with 2 electrons between them for every 30 atoms."]}, "run_times": {"relaxation_and_ground_state": ["The learned potential PET-MAD, first guess at the structure, which DFT may not use (15 atoms): 11 s on 4 vCPUs (Intel Xeon).", "r²SCAN single point, 5 runs (15 atoms): from 7 s (100 k-points, light settings) to 29 s (100 k-points, spin-polarised, light settings) on 4 vCPUs (AMD EPYC), summing to 76 s.", "r²SCAN single point, 9 runs (spin-polarised): from 8 s (30 atoms, 50 k-points, light settings) to 18 s (30 atoms, 72 k-points, light settings) on 16 vCPUs (AMD EPYC), summing to 2.0 min.", "r²SCAN relaxation (15 atoms, 243 k-points, spin-polarised, 6 steps): 16 s on 16 vCPUs (AMD EPYC).", "r²SCAN single point with band energies (30 atoms, 243 k-points, bands at 99 k-points, spin-polarised): 52 s on 16 vCPUs (AMD EPYC).", "Together these used 57 vCPU-minutes."]}}